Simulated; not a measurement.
{"formula": "CaLa2VO6", "space_group": "P2_1/c", "property": "lattice thermal conductivity", "of": {"temperature_K": 300}, "method": {"name": "the phonons' Boltzmann equation with three-phonon, four-phonon and isotope scattering but none by spins, and wave-like tunnelling between branches, on forces from r²SCAN+U", "program": "The DFT code, phono3py 4.13 and FourPhonon 1.3, with our own scripts for the force constants", "known_error": "Our test against measurement left out runs that failed such a check."}, "notes": ["The crystal is taken as perfectly ordered, and any mixing of its elements on one kind of site, as in a solid solution, would usually lower the conductivity, and greatly if their masses differ widely.", "The forces are those of the ferromagnetic state that was calculated, at 0 K. Heat that the spins carry is left out, and so is their scattering of phonons. That scattering would lower the lattice's part, above all where the spins are disordered. In our test at 300 K, MnF₂, MnO and MnTe, and NiO and Fe₂O₃ with a U, came out at 0.7 to 1.4 times their measured conductivities, but Cr₂O₃ at 3.4 times.", "Wavevectors q are in the reciprocal axes of the conventional cell.", "The remaining notes are on the crystal's structure and ground state.", "r²SCAN+U can choose the wrong magnetic order, or give one to a crystal that really has none.", "A U can give moments to a compound with one d electron that really has none, as it does the metal SrVO₃, and VO₂, whose ions really pair."], "caution": "Some of these results are doubtful; see the notes after them.", "values": {"conductivity_W_per_m_K": null}, "structure": {"cell": {"a": 5.637, "b": 5.831, "c": 9.848, "beta": 124.14}, "sites": [["Ca", "2a", 0, 0, 0], ["La", "4e", 0.2615, 0.0524, 0.7503], ["V", "2d", 0.5, 0, 0.5], ["O", "4e", 0.165, 0.0407, 0.2699], ["O", "4e", 0.2751, 0.6778, 0.0469], ["O", "4e", 0.3808, 0.2186, 0.062]], "relaxed_in": "r²SCAN+U (U = 1 eV on V)", "starting_structure": "a calculated one from the Alexandria database"}, "ground_state": {"method": "r²SCAN+U", "program": "dft", "energy_above_hull_meV_per_atom": 25, "magnetic_order": "ferromagnetic", "kind_of_order_is_decided_in_this_method": false}, "notes_on_the_results": {"notes": ["The conductivity isn't settled, since the fitted force constants miss the cubic forces by 25.5%, where the limit is 25%. That is a failure of the fit, which in a magnet or a metal can come of the electrons changing their state as the atoms move.", "The solution itself came to 3.21 W/(m K), as a mean over directions. That and the figures below may be far off, and count as no values. The force constants were fitted to the forces in 70 randomly displaced supercells, with Born charges found by perturbation theory with PBEsol+U, on the crystal as relaxed in that, with a U of 2.4 eV on V.", "By direction, the solution came to 3.50 W/(m K) along a, 2.89 along b and 3.45 along c, and its principal values are 2.89, 3.20 and 3.55. The lowest lies along b.", "The heat capacity is 2.53 MJ/(m³ K). In displacements as large as classical thermal motion's, the cubic forces are 15% of the harmonic ones. The strongest bonds set that figure, which says little of a loosely held atom. Over all the modes, most of which carry little heat, the phonons' widths are on average 3.2% of their frequencies. Four-phonon collisions make 5% of the scattering of those that carry the heat.", "Half of the heat is carried by phonons below 49 cm⁻¹, and nine tenths below 197, in a spectrum that reaches 677. Half is carried by free paths of over 44 nm, in modes that hold 0.36% of the heat capacity. Half is carried by phonons that are faster than 3.0 km/s, and half by those that live longer than 10 ps. These medians follow whichever modes still carry the heat, so more scattering can raise them.", "By frequency, in steps of 50 cm⁻¹ from zero, the shares of the heat are 51, 31, 6, 3, 2, 2 and 1%, with 4% above 350. By branch, counted from the lowest at each wavevector, the first 6 carry 23, 26, 28, 2, 1 and 1%, and the other 54 together 19%.", "These are the 8 modes with the largest shares of the heat on this mesh of 315 wavevectors, each with its number of equivalent wavevectors, its frequency, speed and lifetime, and their joint share: branch 3 at q = (1/9, 0, 0), ×2, 48 cm⁻¹, 5.7 km/s, 24 ps, 4.9%; branch 3 at q = (1/9, 0, −1/5), ×2, 49 cm⁻¹, 6.3 km/s, 20 ps, 4.7%; branch 3 at q = (0, 0, 1/5), ×2, 49 cm⁻¹, 5.8 km/s, 22 ps, 4.5%; branch 3 at q = (0, 1/7, 0), ×2, 47 cm⁻¹, 5.2 km/s, 18 ps, 3.5%; branch 3 at q = (1/9, 1/7, −1/5), ×4, 67 cm⁻¹, 5.3 km/s, 9.8 ps, 3.1%; branch 2 at q = (1/9, 0, −1/5), ×2, 28 cm⁻¹, 3.7 km/s, 36 ps, 3.0%; branch 3 at q = (0, 1/7, 1/5), ×4, 68 cm⁻¹, 4.9 km/s, 10 ps, 2.7%; branch 1 at q = (0, 0, 1/5), ×2, 27 cm⁻¹, 3.5 km/s, 30 ps, 2.4%. The modes nearest Γ also stand for the longer waves that the mesh misses, so their shares, and those of the lowest frequencies, depend on the mesh.", "It would be 4% higher without four-phonon scattering, the same with one isotope of each element, and the same by relaxation times, which treat every collision as resisting the flow. Tunnelling between modes gives 15% of it, or 0.49 W/(m K), which is left out of the shares of the heat above. Our own correction for the longest sound waves, which phono3py's mesh samples poorly, gives 18% of the conductivity. In grains of 100 nm, whose walls scatter every phonon, it is 2.31 W/(m K), or 72% as much. That includes 0.49 W/(m K) of tunnelling, which was calculated again with the walls' scattering added to the modes' widths. Of the heat in those grains, tunnelling aside, half is carried below 64 cm⁻¹ and nine tenths below 267, and the lowest three branches carry 66%. With tunnelling, the conductivity within such a grain is 2.46 W/(m K) along a, 2.15 along b and 2.44 along c. Tunnelling isn't calculated again for the mean values without four-phonon scattering and with one isotope of each element, but is held at 0.49 W/(m K).", "By the fitted force constants, the lowest optical mode at Γ is 86 cm⁻¹, with 89% of its kinetic energy on La; and the lowest mode of the waves that double the cell, at q = (0, 0, 1/2), is 63 cm⁻¹, moving the atoms mostly along a, with 68% of its kinetic energy on La and 19% on O. A mode can be low because its atoms are heavy, so these shares needn't show which atom is held most loosely.", "A separate calculation of its harmonic spectrum, by frozen waves, found no imaginary mode at its own wavevectors.", "The remaining notes are on the crystal's structure and ground state.", "The magnetic order is undecided, since the lowest states are too close to rank with confidence.", "The gap depends on the order: in r²SCAN+U and on the same k-points, another state, with opposed spins and no net moment, has a gap that is 0.20 eV wider."]}, "run_times": {"this_property": ["Drawing of randomly displaced supercells: 2 s on 4 vCPUs (AMD EPYC).", "r²SCAN+U single point, 74 runs (spin-polarised): from 38 s (60 atoms, 6 k-points) to 6.3 min (100 atoms, 6 k-points) on 16 vCPUs, summing to 2.5 h.", "PBEsol+U single point, 4 runs (20 atoms, spin-polarised): from 13 s (24 k-points, light settings) to 28 s (36 k-points) on 4 vCPUs (AMD EPYC), summing to 76 s.", "PBEsol+U single point (20 atoms, 150 k-points, spin-polarised): 21 s on 16 vCPUs (AMD EPYC).", "PBEsol+U search for the lowest filling of the orbitals, 2 runs (20 atoms, 12 k-points, spin-polarised, light settings): 13 s to 2.3 min each on 4 vCPUs (AMD EPYC).", "PBEsol+U relaxation (20 atoms, 36 k-points, spin-polarised, 6 steps): 15 s on 16 vCPUs (Intel Xeon).", "PBEsol+U single point with band energies, 2 runs (20 atoms, 150 k-points, spin-polarised): 15 s (bands at 20 k-points) and 28 s (bands at 98 k-points) on 16 vCPUs (AMD EPYC).", "PBEsol+U DFPT permittivity and Born charges with their ground state (20 atoms, 96 k-points, further k-points of its own for the field's response, spin-polarised): 1.9 min on 16 vCPUs (AMD EPYC).", "phono3py and FourPhonon, phonon Boltzmann transport with three-phonon scattering and randomly sampled four-phonon processes, after a fit of force constants to given forces (20 atoms, 315 three-phonon q-points): 6.4 min on 16 vCPUs (AMD EPYC).", "Together these used 43 vCPU-hours."]}}